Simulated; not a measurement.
{"formula": "Cr2O3", "space_group": "R-3c", "property": "the optical frequencies, with the atoms that move in each", "method": {"name": "lattice dynamics at Γ, starting from the crystal as relaxed in PBE+D3", "program": "our DFT code", "run_in": "PBE+D3", "as_run": ["Our DFT code calculated the vibrations at Γ by perturbation theory in PBE+D3, for the relaxed crystal, in its magnetic order."], "in_general": "The harmonic frequencies at the zone centre of the primitive cell are calculated in the ground state's own method and magnetic order, for a metal or an insulator. They leave out the longitudinal shift, anharmonicity and the rest of the zone, so they can't show that a crystal is stable. Against 15 or more crystals' measurements, r²SCAN's and HSE06's highest frequency was typically 2 or 3% off, more if soft. Our DFT code gives the force constants, or VASP the forces on displaced atoms, from which our own scripts take them. The scripts impose the crystal's symmetry and the acoustic sum rule, and find the modes."}, "notes": ["Our DFT code calculated the vibrations at Γ by perturbation theory in PBE+D3, for the relaxed crystal, in its magnetic order."], "structure": {"cell": {"a": 4.905, "c": 13.749}, "sites": [["Cr", "12c", 0, 0, 0.155], ["O", "18e", 0.3129, 0, 0.25]], "relaxed_in": "PBE+D3", "starting_structure": "a measured one from the Crystallography Open Database"}, "values": {"lowest_optical_vibration_at_Γ_in_cm⁻¹": 246, "highest_vibration_at_Γ_without_the_longitudinal_shift_in_cm⁻¹": 635}, "notes_on_the_results": {"notes": ["Optical vibrations at Γ in cm⁻¹, each with the element that has the largest share of its kinetic energy: 246 (×2, 87% Cr), 251 (90% Cr), 253 (96% Cr), 294 (×2, 95% Cr), 318 (×2, 60% Cr), 369 (×2, 55% O), 383 (83% O), 397 (98% Cr), 424 (×2, 94% O), 450 (97% O), 492 (×2, 99% O), 502 (×2, 80% O), 507 (90% O), 519 (86% O), 573 (98% O), 587 (×2, 93% O), 608 (×2, 90% O), 635 (99% O). In a polar crystal these are the transverse frequencies.", "Each element's frequency in cm⁻¹, if one of its atoms moved in every primitive cell, all in step, with the other atoms held, as a root mean square over sites and directions: Cr 309 and O 488. The root mean square of all the frequencies at Γ, with the three acoustic ones as zero, is 426 cm⁻¹."]}, "run_times": {"this_calculation": ["Our DFT code, PBE+D3 DFPT Γ-point phonons with their ground state (10 atoms, 196 k-points, spin-polarised): 2.3 min on 16 vCPUs (Intel Xeon)."]}}